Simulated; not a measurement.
{"formula": "C8H7BF3K", "space_group": "Pca2_1", "property": "one free layer's structure and bands, and the energy to peel it off the crystal", "method": {"name": "r²SCAN+rVV10, with HSE06 for the gap that is marked so", "program": "dft", "known_error": "In our tests its exfoliation energies lay within the wide scatter of measurements for three crystals and 35% under the one measurement for a fourth, the gaps of 11 monolayers were on average a fifth narrower than tunnelling spectra give on a substrate (which itself narrows them), and the ionisation energies of three dichalcogenides were within 0.15 eV of the usual values on a substrate, so that with the narrow gaps their affinities came out 0.4 to 0.6 eV too large, while wide-gap BN's ionisation energy was 1.5 eV too small. Those tests were all without HSE06."}, "notes": ["The layer's values leave out spin–orbit coupling.", "The shortest contact between the crystal's layers is H–H.", "The layer was relaxed with about 14 Å of vacuum between its images, keeping its symmetry, and wasn't tested for distortions or unstable vibrations. Its cell is converged to about 0.3% by its stress, with any steps made between relaxations in fixed cells.", "The space group and the ground state are the bulk crystal's, as are the sizes of the errors in the later notes, though their warnings about the method hold for the layer too.", "The remaining notes are on the crystal's structure and ground state.", "The gap in r²SCAN+rVV10 is typically 20 to 30% too narrow, by our tests."], "caution": "Some of these results are doubtful; see the notes after them.", "values": {"exfoliation_energy_meV_per_Å2": 11.7, "exfoliation_energy_meV_per_atom": 7, "layer_band_gap_eV": 3.42, "layer_gap_is_direct": true, "layer_valence_top_at": "Γ", "layer_conduction_bottom_at": "Γ", "layer_band_gap_hse06_eV": 4.15, "layer_ionisation_energy_eV": 5.41, "layer_electron_affinity_eV": 1.99, "layer_magnetic_order": "none", "layer_thickness_between_outermost_nuclei_Å": 18.4, "layer_strain_when_freed_percent": {"least": -2.4, "greatest": 0.3}, "layer_spacing_in_the_crystal_Å": 18.63, "shortest_contact_between_layers_Å": 2.47}, "structure": {"free_layer": {"layer_group_in_its_standard_setting": "pb2_1a", "cell": {"a": 6.971, "b": 6.84, "gamma": 90.0}, "columns": ["element", "x", "y", "height_Å"], "atoms": [["K", 0.5485, 0.5182, -1.415], ["K", 0.9515, 0.0182, -1.415], ["K", 0.0485, 0.5182, 1.415], ["K", 0.4515, 0.0182, 1.415], ["B", 0.0167, 0.5147, -1.977], ["B", 0.4833, 0.0147, -1.977], ["B", 0.5167, 0.5147, 1.977], ["B", 0.9833, 0.0147, 1.977], ["C", 0.0225, 0.1435, -8.226], ["C", 0.4775, 0.6435, -8.226], ["C", 0.5829, 0.815, -8.088], ["C", 0.9171, 0.315, -8.088], ["C", 0.1058, 0.0575, -7.104], ["C", 0.3942, 0.5575, -7.104], ["C", 0.6037, 0.9007, -6.838], ["C", 0.8963, 0.4007, -6.838], ["C", 0.0865, 0.1442, -5.856], ["C", 0.4135, 0.6442, -5.856], ["C", 0.5174, 0.8184, -5.705], ["C", 0.9826, 0.3184, -5.705], ["C", 0.5392, 0.9194, -4.424], ["C", 0.9608, 0.4194, -4.424], ["C", 0.0627, 0.3946, -3.297], ["C", 0.4373, 0.8946, -3.297], ["C", 0.5627, 0.3946, 3.297], ["C", 0.9373, 0.8946, 3.297], ["C", 0.0392, 0.9194, 4.424], ["C", 0.4608, 0.4194, 4.424], ["C", 0.0174, 0.8184, 5.705], ["C", 0.4826, 0.3184, 5.705], ["C", 0.5865, 0.1442, 5.856], ["C", 0.9135, 0.6442, 5.856], ["C", 0.1037, 0.9007, 6.838], ["C", 0.3963, 0.4007, 6.838], ["C", 0.6058, 0.0575, 7.104], ["C", 0.8942, 0.5575, 7.104], ["C", 0.0829, 0.815, 8.088], ["C", 0.4171, 0.315, 8.088], ["C", 0.5225, 0.1435, 8.226], ["C", 0.9775, 0.6435, 8.226], ["H", 0.0388, 0.0754, -9.198], ["H", 0.4612, 0.5754, -9.198], ["H", 0.6497, 0.8824, -8.952], ["H", 0.8503, 0.3824, -8.952], ["H", 0.1854, 0.9223, -7.202], ["H", 0.3146, 0.4223, -7.202], ["H", 0.6858, 0.0345, -6.732], ["H", 0.8142, 0.5345, -6.732], ["H", 0.1529, 0.0757, -4.994], ["H", 0.3471, 0.5757, -4.994], ["H", 0.6502, 0.0319, -4.43], ["H", 0.8498, 0.5319, -4.43], ["H", 0.1784, 0.2868, -3.305], ["H", 0.3216, 0.7868, -3.305], ["H", 0.6784, 0.2868, 3.305], ["H", 0.8216, 0.7868, 3.305], ["H", 0.1502, 0.0319, 4.43], ["H", 0.3498, 0.5319, 4.43], ["H", 0.6529, 0.0757, 4.994], ["H", 0.8471, 0.5757, 4.994], ["H", 0.1858, 0.0345, 6.732], ["H", 0.3142, 0.5345, 6.732], ["H", 0.6854, 0.9223, 7.202], ["H", 0.8146, 0.4223, 7.202], ["H", 0.1497, 0.8824, 8.952], ["H", 0.3503, 0.3824, 8.952], ["H", 0.5388, 0.0754, 9.198], ["H", 0.9612, 0.5754, 9.198], ["F", 0.6179, 0.1669, -2.22], ["F", 0.8821, 0.6669, -2.22], ["F", 0.1787, 0.6026, -1.346], ["F", 0.3213, 0.1026, -1.346], ["F", 0.5699, 0.8947, -0.949], ["F", 0.9301, 0.3947, -0.949], ["F", 0.0699, 0.8947, 0.949], ["F", 0.4301, 0.3947, 0.949], ["F", 0.6787, 0.6026, 1.346], ["F", 0.8213, 0.1026, 1.346], ["F", 0.1179, 0.1669, 2.22], ["F", 0.3821, 0.6669, 2.22]], "relaxed_in": "r²SCAN+rVV10"}, "bulk_crystal": {"cell": {"a": 6.95, "b": 18.627, "c": 7.01}, "sites": [["K", "4a", 0.0643, 0.0756, -0.0245], ["B", "4a", 0.0318, 0.8967, -0.0155], ["C", "4a", 0.0025, 0.5557, 0.3133], ["C", "4a", 0.0167, 0.3052, 0.6608], ["C", "4a", 0.0334, 0.2345, 0.5715], ["C", "4a", 0.0766, 0.8241, 0.0951], ["C", "4a", 0.1206, 0.6775, 0.3003], ["C", "4a", 0.1298, 0.6086, 0.3754], ["C", "4a", 0.135, 0.4277, 0.6762], ["C", "4a", 0.1445, 0.3589, 0.6012], ["H", "4a", 0.01, 0.5019, 0.3722], ["H", "4a", 0.151, 0.2313, 0.4687], ["H", "4a", 0.1967, 0.8214, 0.1955], ["H", "4a", 0.221, 0.718, 0.3501], ["H", "4a", 0.236, 0.4682, 0.6285], ["H", "4a", 0.2367, 0.5964, 0.4835], ["H", "4a", 0.252, 0.3461, 0.4943], ["F", "4a", 0.061, 0.0507, 0.6054], ["F", "4a", 0.0986, 0.1143, 0.33], ["F", "4a", 0.1956, 0.9322, 0.9081]], "relaxed_in": "r²SCAN+rVV10", "starting_structure": "a measured one from the Crystallography Open Database"}}, "ground_state": {"method": "r²SCAN+rVV10", "program": "dft", "energy_above_hull_meV_per_atom": 142, "magnetic_order": "none"}, "notes_on_the_results": {"notes": ["The layer changes its shape when it's freed, with atoms moving by up to 0.7 Å.", "Where the edges lie is less sure than the gap, since other valleys may come close.", "In HSE06, by the DFT code, at the same positions and without spin–orbit coupling, the layer's gap is 4.15 eV, direct or nearly so. The crystal's gap in HSE06 is 4.12 eV."]}, "run_times": {"this_property": ["r²SCAN+rVV10 single point, 5 runs (80 atoms): from 24 s (16 k-points, cell with vacuum) to 36 s (32 k-points) on 16 vCPUs (AMD EPYC), summing to 2.5 min.", "r²SCAN+rVV10 relaxation in a fixed cell, 6 runs (80 atoms, 16 k-points, cell with vacuum): from 42 s (7 steps) to 1.8 min (17 steps) on 16 vCPUs (AMD EPYC), summing to 7.6 min.", "r²SCAN+rVV10 single point with band energies, 2 runs (80 atoms, 16 k-points, cell with vacuum): 33 s (bands at 8 k-points) and 56 s (bands at 36 k-points) on 16 vCPUs (AMD EPYC).", "HSE06 single point (80 atoms, 9 k-points, cell with vacuum): 51 s on 32 vCPUs (AMD EPYC).", "HSE06 single point with band energies (80 atoms, 9 k-points, bands at 1 k-point): 20 s on 32 vCPUs (AMD EPYC).", "Together these used 3.7 vCPU-hours."]}}